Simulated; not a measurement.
{"formula": "SrCePd2Sn4", "space_group": "Amm2", "property": "plasma frequency and Fermi velocity", "method": {"name": "r²SCAN", "program": "The DFT code and BoltzTraP2 26.3.1", "known_error": "In our tests on 28 metals, its plasma frequencies missed the measured ones by 13% in the median and were mostly too high, most of all in the magnets Fe and FeSn, at 1.7 and 2.6 times the measured."}, "notes": ["BoltzTraP2 interpolated the bands from 8052 irreducible k-points. The sums over the Fermi surface are at 300 K, without spin–orbit coupling. The plasma frequency is Drude's, unscreened. All electrons are taken to have one mean free path λ, which isn't calculated. Correlations that make electrons heavier are left out.", "These are the figures of the magnetic order that is given, and can change much with that order.", "Where Ce's 4f states lie at the Fermi level, their correlation can make the real velocity and plasma frequency far lower.", "The remaining notes are on the crystal's structure and ground state.", "r²SCAN leaves the 4f electron of trivalent Ce at the Fermi level, which can make an insulator a metal. A partly filled 4f shell has several states in r²SCAN, and a calculation can end in one that is up to 0.1 eV per atom above the lowest.", "r²SCAN can give a metal moments that are too large, or that the real one lacks, and can choose the wrong order."], "caution": "The crystal's structure or ground state is in some doubt; see the notes after the results.", "values": {"plasma_frequency_eV": 3.65, "rms_fermi_velocity_1e5_m_per_s": 5.82, "resistivity_times_mean_free_path_1e-16_ohm_m2": 22.7, "lowest_plasma_frequency_eV": 2.72, "highest_plasma_frequency_eV": 4.09, "resistivity_times_mean_free_path_along_best_axis_1e-16_ohm_m2": 17.7, "resistivity_times_mean_free_path_along_worst_axis_1e-16_ohm_m2": 38.5}, "structure": {"cell": {"a": 4.58, "b": 4.578, "c": 19.551}, "sites": [["Sr", "2a", 0, 0, 0], ["Ce", "2b", 0.5, 0, 0.2209], ["Pd", "2a", 0, 0, 0.7828], ["Pd", "2b", 0.5, 0, 0.4305], ["Sn", "2a", 0, 0, 0.3577], ["Sn", "2a", 0, 0, 0.6509], ["Sn", "2b", 0.5, 0, 0.5663], ["Sn", "2b", 0.5, 0, 0.8565]], "relaxed_in": "r²SCAN", "starting_structure": "a calculated one from the Open Quantum Materials Database"}, "ground_state": {"method": "r²SCAN", "program": "dft", "energy_above_hull_meV_per_atom": 5, "magnetic_order": "antiferromagnetic", "kind_of_order_is_decided_in_this_method": false}, "notes_on_the_results": {"notes": ["The plasma frequency is 4.09 eV along a, 3.97 along b and 2.72 along c, with a root mean square of 3.65. On their own k-mesh, these sums have 0.39 states per eV and atom at the Fermi level.", "The resistivity times λ is 17.7 × 10⁻¹⁶ Ω m² along a, 20.1 along b and 38.5 along c, with a harmonic mean of 22.7.", "The remaining notes are on the crystal's structure and ground state.", "The magnetic order is undecided, since the lowest states are too close to rank with confidence."]}, "run_times": {"this_property": ["r²SCAN single point with band energies, 33 runs (16 atoms, 288 k-points, spin-polarised): from 2.0 min (bands at 57 k-points) to 7.2 min (bands at 504 k-points) on 16 vCPUs (AMD EPYC), summing to 2.9 h.", "BoltzTraP2, band interpolation and Boltzmann transport, 5 runs (16 atoms, 20 bands): from 4 s (57 irreducible k-points) to 45 s (2,807 irreducible k-points) on 4 vCPUs, summing to 68 s.", "BoltzTraP2, band interpolation and Boltzmann transport (16 atoms, 20 bands, 8,052 irreducible k-points): 2.9 min on 32 vCPUs (Intel Xeon).", "Together these used 49 vCPU-hours."]}}